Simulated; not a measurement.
{"formula": "CaLaPd2In4", "space_group": "Amm2", "property": "Bader charges", "method": {"name": "r²SCAN, with Bader's analysis of the density", "program": "our DFT code", "known_error": "In our tests on over 100 crystals, our DFT code's and VASP's mean charges of an element differed by 0.01 e in the median, and by about 0.3 e at most, in perchlorates, where our DFT code's match a calculation with all the electrons."}, "notes": ["Sites are numbered by element in the order of the structure's list, and are given only where an element's atoms differ by 0.05 e or more.", "A Bader charge is not an oxidation state: in a salt it's usually smaller, and in an alloy it also counts how the atoms share the space.", "Our own script averages the atoms' charges, and gives any maximum of the density on a bond between two like atoms of a non-metal or metalloid to those atoms.", "Electrons between the atoms, as in an electride, count as an atom's unless the density has a maximum there."], "values": {"mean_charges_e": {"Ca": 1.38, "La": 1.43, "Pd": -1.13, "In": -0.14}, "charges_of_unlike_sites_e": {"Pd1": -1.15, "Pd2": -1.1}, "mean_basin_volumes_Å3": {"Ca": 14.7, "La": 23.5, "Pd": 24.0, "In": 25.1}}, "structure": {"cell": {"a": 7.729, "b": 4.574, "c": 10.551}, "sites": [["Ca", "2a", 0, 0, 0], ["La", "2b", 0.5, 0, 0.1387], ["Pd", "2a", 0, 0, 0.2808], ["Pd", "2b", 0.5, 0, 0.8583], ["In", "4c", 0.1939, 0, 0.7141], ["In", "4c", 0.2967, 0, 0.4266]], "relaxed_in": "r²SCAN", "starting_structure": "a calculated one from the Open Quantum Materials Database"}, "ground_state": {"method": "r²SCAN", "program": "our DFT code", "energy_above_hull_meV_per_atom": 0, "magnetic_order": "none"}, "run_times": {"this_property": ["Our DFT code, r²SCAN single point with Bader charges (8 atoms, 540 k-points): 61 s on 4 vCPUs (AMD EPYC)."]}}